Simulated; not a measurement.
{"formula": "Y2MgCBi", "space_group": "P4/mmm", "property": "electric field gradients and quadrupole couplings", "method": {"name": "r²SCAN", "program": "dft", "known_error": "In our tests on 74 crystals, 83 quadrupole couplings of various elements lay typically 10% from the measured ones, and within 25% four times in five, though small ones can be far off."}, "notes": ["The gradients are for atoms at rest. Vzz is the tensor's principal value of largest size. A coupling is the size of eQVzz/h, for the isotope's tabulated quadrupole moment Q (Stone, IAEA, INDC(NDS)-0833, 2021, and for Bi arXiv:2503.19488). The gradients are calculated with harder PAW data than usual, which can change the gradients at elements other than Bi by about a tenth.", "Spin–orbit coupling is left out, which can move the gradients at and beside Bi. In our tests it moved some heavy elements' by next to nothing, and Bi's in Bi₂Se₃ by over half."], "caution": "Some of these results are doubtful; see the notes after them.", "values": {"sites": {"Y": {"Vzz_1e21_V_per_m2": -22.9, "asymmetry": 0.07}, "Mg": {"Vzz_1e21_V_per_m2": -5.06, "asymmetry": 0.0, "isotope": "25Mg", "quadrupole_coupling_size_MHz": 24.3, "highest_NQR_line_MHz": 7.3}, "C": {"Vzz_1e21_V_per_m2": 1.86, "asymmetry": 0.0}, "Bi": {"Vzz_1e21_V_per_m2": -23.6, "asymmetry": 0.0, "Vzz_axis": "along c", "isotope": "209Bi", "quadrupole_coupling_size_MHz": 241, "highest_NQR_line_MHz": 40.1}}}, "structure": {"cell": {"a": 4.988, "c": 4.401}, "sites": [["Y", "2e", 0, 0.5, 0.5], ["Mg", "1a", 0, 0, 0], ["C", "1b", 0, 0, 0.5], ["Bi", "1c", 0.5, 0.5, 0]], "relaxed_in": "r²SCAN", "starting_structure": "a calculated one from the Alexandria database"}, "ground_state": {"method": "r²SCAN", "program": "dft", "energy_above_hull_meV_per_atom": 42, "magnetic_order": "none"}, "notes_on_the_results": {"notes": ["By Löwdin's projections, Bi's p orbital along the axis of Vzz holds 1.32 electrons, and the two across it 1.35 each on average. These counts move charge from anions to cations, so they compare only between sites with like neighbours, and to about 0.03 electron. In our tests an imbalance of under 0.2 electron followed the gradient poorly.", "At Y, Mg and C, a coarser mesh of k-points may change the gradient by up to a quarter, or by 0.04 × 10²¹ V/m² where it is small."]}, "run_times": {"this_property": ["r²SCAN single point with electric field gradients, 2 runs (5 atoms, 800 eV cutoff): 27 s (1,620 k-points) and 57 s (3,718 k-points) on 4 vCPUs (AMD EPYC).", "r²SCAN single point (5 atoms, 784 k-points): 12 s on 4 vCPUs (AMD EPYC).", "Together these used 6.4 vCPU-minutes."]}}